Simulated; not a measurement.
{"formula": "BaSr7Mn2Ti6O24", "space_group": "Amm2", "property": "electric field gradients and quadrupole couplings", "method": {"name": "r²SCAN+U (U = 1.7 eV on Mn and 1.4 eV on Ti)", "program": "dft", "known_error": "In our tests on 74 crystals, none a known magnet or with a U, 83 quadrupole couplings lay typically 10% from the measured ones, but small ones can be far off, and in four salts with nearly degenerate d orbitals Fe's Mössbauer splittings were mostly 1.6 to 3 times too large."}, "notes": ["The gradients are for atoms at rest. Vzz is the tensor's principal value of largest size. A coupling is the size of eQVzz/h, for the isotope's tabulated quadrupole moment Q (Stone, IAEA, INDC(NDS)-0833, 2021). A site's number counts its element's sites in the structure's order.", "The gradients are those of the magnetic state, whose order, uneven filling of the orbitals or slight distortion can give a site a gradient or an asymmetry that the structure's symmetry forbids. Where it makes a site's atoms differ, the largest is given. An NQR line leaves out the hyperfine field of that order, which would split it.", "The remaining notes are on the crystal's structure and ground state.", "In our tests on oxides, the gap in r²SCAN with a U missed measured ones by 0.5 eV on average, and was about as often too wide as too narrow.", "r²SCAN+U can choose the wrong magnetic order, or give one to a crystal that really has none."], "caution": "Some of these results are doubtful; see the notes after them.", "structure": {"cell": {"a": 7.797, "b": 11.012, "c": 11.011}, "sites": [["Ba", "2a", 0, 0, 0.0005], ["Sr", "2a", 0, 0, 0.495], ["Sr", "2b", 0.5, 0, 0.0014], ["Sr", "2b", 0.5, 0, 0.4947], ["Sr", "4d", 0, 0.2466, 0.2474], ["Sr", "4e", 0.5, 0.2469, 0.2473], ["Mn", "4c", 0.2516, 0, 0.2486], ["Ti", "4c", 0.2512, 0, 0.7465], ["Ti", "8f", 0.2512, 0.2482, 0.4969], ["O", "2a", 0, 0, 0.2535], ["O", "2a", 0, 0, 0.7459], ["O", "2b", 0.5, 0, 0.2486], ["O", "2b", 0.5, 0, 0.7459], ["O", "4d", 0, 0.2468, 0.4973], ["O", "4e", 0.5, 0.2486, 0.4991], ["O", "8f", 0.252, 0.1222, 0.3715], ["O", "8f", 0.2502, 0.1249, 0.6221], ["O", "8f", 0.2529, 0.1242, 0.1275], ["O", "8f", 0.254, 0.1271, 0.8722]], "relaxed_in": "r²SCAN+U (U = 1.7 eV on Mn and 1.4 eV on Ti)", "starting_structure": "a calculated one from the Materials Project"}, "values": {"sites": {"Ba": {"Vzz_1e21_V_per_m2": 0.54, "asymmetry": 0.5, "isotope": "137Ba", "quadrupole_coupling_size_MHz": 3.08, "highest_NQR_line_MHz": 1.61}, "Sr1": {"Vzz_1e21_V_per_m2": -1.03, "asymmetry": 0.85, "isotope": "87Sr", "quadrupole_coupling_size_MHz": 7.6, "highest_NQR_line_MHz": 1.19}, "Sr2": {"Vzz_1e21_V_per_m2": -0.5, "asymmetry": 0.07, "isotope": "87Sr", "quadrupole_coupling_size_MHz": 3.71, "highest_NQR_line_MHz": 0.617}, "Sr3": {"Vzz_1e21_V_per_m2": -0.41, "asymmetry": 0.69, "isotope": "87Sr", "quadrupole_coupling_size_MHz": 2.99, "highest_NQR_line_MHz": 0.478}, "Sr4": {"Vzz_1e21_V_per_m2": 0.52, "asymmetry": 0.41, "isotope": "87Sr", "quadrupole_coupling_size_MHz": 3.86, "highest_NQR_line_MHz": 0.634}, "Sr5": {"Vzz_1e21_V_per_m2": 0.96, "asymmetry": 0.1, "isotope": "87Sr", "quadrupole_coupling_size_MHz": 7.09, "highest_NQR_line_MHz": 1.18}, "Mn": {"Vzz_1e21_V_per_m2": 3.74, "asymmetry": 0.03, "Vzz_axis": "along a (towards a neighbouring O)", "isotope": "55Mn", "quadrupole_coupling_size_MHz": 29.8, "highest_NQR_line_MHz": 8.94}, "Ti1": {"Vzz_1e21_V_per_m2": -0.49, "asymmetry": 0.57, "isotope": "49Ti", "quadrupole_coupling_size_MHz": 2.96, "highest_NQR_line_MHz": 0.612}, "Ti2": {"Vzz_1e21_V_per_m2": 3.65, "asymmetry": 0.31, "isotope": "49Ti", "quadrupole_coupling_size_MHz": 21.8, "highest_NQR_line_MHz": 4.63}, "O1": {"Vzz_1e21_V_per_m2": 13.2, "asymmetry": 0.04, "isotope": "17O", "quadrupole_coupling_size_MHz": 8.15, "highest_NQR_line_MHz": 2.44}, "O2": {"Vzz_1e21_V_per_m2": 2.04, "asymmetry": 0.27, "isotope": "17O", "quadrupole_coupling_size_MHz": 1.27, "highest_NQR_line_MHz": 0.374}, "O3": {"Vzz_1e21_V_per_m2": 13.3, "asymmetry": 0.01, "isotope": "17O", "quadrupole_coupling_size_MHz": 8.22, "highest_NQR_line_MHz": 2.47}, "O4": {"Vzz_1e21_V_per_m2": 1.94, "asymmetry": 0.06, "isotope": "17O", "quadrupole_coupling_size_MHz": 1.2, "highest_NQR_line_MHz": 0.361}, "O5": {"Vzz_1e21_V_per_m2": 2.11, "asymmetry": 0.55, "isotope": "17O", "quadrupole_coupling_size_MHz": 1.31, "highest_NQR_line_MHz": 0.373}, "O6": {"Vzz_1e21_V_per_m2": 2.01, "asymmetry": 0.53, "isotope": "17O", "quadrupole_coupling_size_MHz": 1.24, "highest_NQR_line_MHz": 0.356}, "O7": {"Vzz_1e21_V_per_m2": 7.72, "asymmetry": 0.07, "isotope": "17O", "quadrupole_coupling_size_MHz": 4.78, "highest_NQR_line_MHz": 1.43}, "O8": {"Vzz_1e21_V_per_m2": 1.92, "asymmetry": 0.27, "isotope": "17O", "quadrupole_coupling_size_MHz": 1.19, "highest_NQR_line_MHz": 0.352}, "O9": {"Vzz_1e21_V_per_m2": 8.2, "asymmetry": 0.1, "isotope": "17O", "quadrupole_coupling_size_MHz": 5.08, "highest_NQR_line_MHz": 1.52}, "O10": {"Vzz_1e21_V_per_m2": 2.0, "asymmetry": 0.34, "isotope": "17O", "quadrupole_coupling_size_MHz": 1.24, "highest_NQR_line_MHz": 0.363}}}, "ground_state": {"method": "r²SCAN+U", "program": "dft", "energy_above_hull_meV_per_atom": 15, "magnetic_order": "antiferromagnetic"}, "notes_on_the_results": {"notes": ["Among the atoms of Mn, Vzz lies along 2 different directions.", "By Löwdin's projections, Mn's d orbitals hold 4.96 electrons, and dxy + dx²−y² − (dxz + dyz)/2 − dz² is +0.03, with z along the axis of Vzz. These counts move charge from anions to cations, so they compare only between sites with like neighbours, and to about 0.03 electron. A positive imbalance makes Vzz more positive, but uneven p orbitals, which aren't counted, often outweigh it.", "Where the asymmetry is near 1, Vzz's sign and axis say little."]}, "run_times": {"this_property": ["r²SCAN+U single point with electric field gradients (80 atoms, 54 k-points, spin-polarised): 6.9 min on 16 vCPUs (AMD EPYC).", "r²SCAN+U single point (80 atoms, 54 k-points, spin-polarised): 9.6 min on 16 vCPUs (AMD EPYC).", "Together these used 4.4 vCPU-hours."]}}